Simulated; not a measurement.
{"property": "hyperfine couplings of a paramagnetic defect, as ESR and ENDOR would see them", "host": "silicon", "formula": "Si", "defect": "As on a site of Si next to an interstitial N", "symbol": "As_Si–N_i", "charge": 1, "spin_S": "1/2", "method": "Every coupling is calculated by DFT, and not measured, in the plane-wave PAW program VASP 6.6.1 (a patched build), with the tensors as in Szász, Hornos, Marsman and Gali (Phys. Rev. B 88, 075202). Each is under its method's name: the screened hybrid HSE06; DD-PBE0, an unscreened hybrid with a share of 1/ε∞ = 0.089 of exact exchange (with ε∞ from HSE06 in our DFT code); the meta-GGA r²SCAN; or the GGA PBEsol. With less exact exchange a trapped carrier tends to spread further. The cell has 216 sites, on r²SCAN's lattice from our DFT code, with the Γ point alone, a cutoff of 400 eV and the PAW files As_GW, N and Si_GW. The starting structure and the spin came from an earlier search over sites, shapes and spins, in r²SCAN and HSE06 in our DFT code. HSE06 relaxed it at that spin, aiming at forces under 0.05 eV/Å. Each method was then made self-consistent at that one structure and spin, from HSE06's orbitals. To show the one k-point's error, which is probably smaller in the hybrids, PBEsol was also run on a 2×2×2 Monkhorst–Pack mesh. The contact term includes VASP's perturbative term for the core's polarisation at N, which VASP finds with a GGA's potential in every method. It leaves out the frozen core's polarisation at As and Si. The calculation is scalar-relativistic, with no spin–orbit coupling, and so has no g shift and no orbital term. It has no vibrations either. Nuclear spins, moments and abundances are from EasySpin's table, after Stone (IAEA INDC(NDS)-0658 and 0650).", "lab_check": "For nuclei other than transition-metal guests' own, the method passed its check against 73 measured couplings of 45 centres: HSE06's median error in a coupling's size was 7%, with 65 within 30%. DD-PBE0's was 7%, r²SCAN's 10% and PBEsol's 19%. HSE06's median error in 16 measured quadrupole couplings' sizes was 8%, and 58 of 71 centres had the point group of their source's model. Signs weren't checked, and many of the measured values were read from abstracts or from others' tables. Another 8 measured centres have no finished calculation.", "known_error": "In tests in HSE06 on a few centres, the largest coupling of the atom with the most spin changed by up to 7% in a cell twice as large (5 centres, in SiC, AlN, Si₃N₄ and HfO₂), by up to 3% with a higher cutoff and finer grids (9 centres), and by under 1% when relaxed further (10). In the first two of those tests, weaker couplings changed by up to 11% and 6%. All of those were at the Γ point. For five more centres in smaller cells of InGaZnO₄, In₂O₃ and ZnO, three of them at a mean-value point, the higher cutoff and finer grids changed none by over 4%. In narrower gaps the spin reaches further, and the errors are larger: for Se⁺ in Si, in PBEsol, 512 sites on a mesh changed the nearest Si's coupling by about 20%, and a weaker one by over a factor of two. Each PAW file was tested on a few small radicals or free ions, against all-electron X2C in PySCF in the same functional, with the coupling's operator by our own code. Each isotope below has VASP's error in a for the worst test with s-like spin, and for the worst with pure p or d spin, whose a comes from polarisation alone, where there was such a test. Those errors are percentages of the all-electron HSE06 value, and a positive one lies on the side away from zero. With p or d spin, much of r²SCAN's and PBEsol's difference from HSE06 in a is this error in the core's treatment, so b and the atoms' spins compare the functionals more fairly. The field gradients weren't tested in that way. Quadrupole couplings of B, Zn, Ga, Ge and In may be somewhat off. Searching 61 defects again, with three times the random moves, found a lower state at 7 of their 183 stable charges (4%).", "definitions": "Couplings are for H = S·A·I, with the state's whole spin S, and include the sign of the isotope's magnetic moment. The isotropic part a is the contact term. The axial part b is half of the dipolar principal value of largest size, so an axial tensor has a + 2b along its axis and a − b across it. At g = 2, 28.0 MHz splits a line by 1 mT. Vzz is the electric field gradient's principal value of largest size, and η is |Vxx − Vyy|/|Vzz|. In the methods other than HSE06, b and Vzz are from the principal values whose axes lie nearest to HSE06's. An atom's spin is the net spin, in electrons, of all the space that is nearer to it than to any other atom, so a vacancy's is shared among its neighbours. The parts by angular momentum are those within its PAW sphere, which misses much of a diffuse orbital and can take in some of a neighbour's. Places are in Å from the defect's middle. They and the axes are in the Cartesian frame of the primitive cell below. A small v is a vacancy.", "notes": ["In the search this charge was never the lowest, at any Fermi level in the gap, so it would be seen only out of equilibrium, as after light or irradiation."], "structure_in_HSE06": {"in_words": "One N lies between the sites, with 3 Si at 1.74 to 1.79 Å. One As lies on a 4-fold site of Si, with 4 Si at 2.40 to 2.42 Å. Those two atoms are 3.24 Å apart.", "atoms_as_element_x_y_z_spin": ["N 1.36 0.02 0.88 0.02", "As -1.36 -0.02 -0.88 0.01", "Si 1.63 -0.22 2.58 0.43", "Si 0.24 1.25 0.39 0.02", "Si 2.58 -1.16 0.31 0.03", "Si -2.75 1.41 -2.23 0.00", "Si 0.03 -1.41 -2.27 0.00", "Si -2.72 -1.38 0.60 0.00", "Si 1.35 -2.75 -0.87 0.01", "Si 1.44 2.78 -0.90 0.01"]}, "spin_on_all_atoms_by_element": {"HSE06": {"As": 0.01, "N": 0.02, "Si": 0.97}, "DD-PBE0": {"As": 0.01, "N": 0.02, "Si": 0.97}, "r²SCAN": {"As": 0.01, "N": 0.02, "Si": 0.97}, "PBEsol": {"As": 0.01, "N": 0.01, "Si": 0.98}, "PBEsol on the mesh": {"As": 0.01, "N": 0.02, "Si": 0.97}}, "isotopes": {"¹⁴N": {"I": "1", "γ/2π_MHz/T": 3.078, "Q_barn": 0.02044, "natural_abundance_percent": 99.632, "tests_on_radicals": {"with s-like spin": {"all_electron_a_in_HSE06_MHz": 127, "VASP's_error_percent": {"HSE06": 2, "r²SCAN": 13, "PBEsol": 5}}, "with pure p spin": {"all_electron_a_in_HSE06_MHz": 26.2, "VASP's_error_percent": {"HSE06": 6, "r²SCAN": 67, "PBEsol": 22}}, "VASP's_error_in_b_in_HSE06_percent": 3}}, "⁷⁵As": {"I": "3/2", "γ/2π_MHz/T": 7.315, "Q_barn": 0.314, "natural_abundance_percent": 100.0, "tests_on_radicals": {"with s-like spin": {"all_electron_a_in_HSE06_MHz": 1127, "VASP's_error_percent": {"HSE06": 2, "r²SCAN": -3, "PBEsol": 3}}, "with pure p spin": {"all_electron_a_in_HSE06_MHz": -25.0, "VASP's_error_percent": {"HSE06": 43, "r²SCAN": 218, "PBEsol": -30}}, "VASP's_error_in_b_in_HSE06_percent": 1}}, "²⁹Si": {"I": "1/2", "γ/2π_MHz/T": -8.465, "natural_abundance_percent": 4.6832, "tests_on_radicals": {"with s-like spin": {"all_electron_a_in_HSE06_MHz": -416, "VASP's_error_percent": {"HSE06": 1, "r²SCAN": -5, "PBEsol": 2}}, "with pure p spin": {"all_electron_a_in_HSE06_MHz": -145, "VASP's_error_percent": {"HSE06": 3, "r²SCAN": -15, "PBEsol": 8}}, "VASP's_error_in_b_in_HSE06_percent": -1}}}, "about_the_shells": "No symmetry was imposed on the runs. The approximate point group has those of the crystal's operations that keep the nearby atoms within 0.07 Å (0.2 Å in a flexible network, if its bonds match), and the main spins and their couplings within 15%, in HSE06 or on a mesh if one was run. Spins and tensors are averaged over it, since the supercell and its k-point often have less symmetry than the defect. Where they split like nuclei by more than that, the group found is too low. A shell is the nuclei of one element that lie about as far from the defect's middle and whose principal values match within about 5% of the largest, by symmetry or by chance. Its values are their mean, and its place, neighbours and axis are those of one of them. Only the defect's own atoms, those with the most spin and the most strongly coupled are given, and none that lies nearly as close to the defect's image in the next cell. The values are for one frozen structure, whose spin can be gathered on fewer atoms than ESR finds. A real centre that hops or tunnels between like distortions shows their average, and one on another of the host's sites may differ.", "approximate_point_group": "C1", "shells": [{"nucleus": "¹⁴N", "count": 1, "role": "the defect's own", "place_Å": "1.36 0.02 0.88", "from_the_nearest_atom_with_the_most_spin_Å": 1.74, "neighbours": "3 Si at 1.74 to 1.79 Å", "spin_on_each_atom": {"HSE06": 0.024, "DD-PBE0": 0.02, "r²SCAN": 0.024, "PBEsol": 0.014, "PBEsol on the mesh": 0.022}, "spin_in_its_sphere_in_HSE06": {"s": 0.002, "p": 0.01}, "isotropic_a_MHz": {"r²SCAN": 9.64, "PBEsol": 4.8, "PBEsol on the mesh": 6.84}, "core's_part_of_a_in_HSE06_MHz": -0.68, "axial_b_MHz": {"HSE06": 1.13, "DD-PBE0": 0.94, "r²SCAN": 1.0, "PBEsol": 0.61, "PBEsol on the mesh": 1.02}, "principal_values_in_HSE06_MHz": [9.7, 6.38, 6.23], "axis_of_b_in_HSE06": "-0.67 0.74 0.04", "quadrupole_coupling_eQVzz/h_MHz": {"HSE06": -2.43, "DD-PBE0": -2.34, "r²SCAN": -2.33, "PBEsol": -2.14, "PBEsol on the mesh": -2.23}, "η_in_HSE06": 0.75}, {"nucleus": "⁷⁵As", "count": 1, "role": "the defect's own", "caution": "Some of these results are doubtful; see the notes after them.", "place_Å": "-1.36 -0.02 -0.88", "from_the_nearest_atom_with_the_most_spin_Å": 4.57, "neighbours": "4 Si at 2.40 to 2.42 Å", "spin_on_each_atom": {"HSE06": 0.007, "DD-PBE0": 0.008, "r²SCAN": 0.008, "PBEsol": 0.009, "PBEsol on the mesh": 0.008}, "spin_in_its_sphere_in_HSE06": {"p": 0.003}, "isotropic_a_MHz": {"HSE06": 3.42, "DD-PBE0": 1.13, "r²SCAN": 1.41, "PBEsol": -1.1, "PBEsol on the mesh": 3.31}, "axial_b_MHz": {"HSE06": 1.92, "DD-PBE0": 2.04, "r²SCAN": 2.09, "PBEsol": 2.07, "PBEsol on the mesh": 2.14}, "principal_values_in_HSE06_MHz": [7.26, 1.54, 1.45], "axis_of_b_in_HSE06": "0.53 0.75 0.39", "quadrupole_coupling_eQVzz/h_MHz": {"HSE06": -17.6, "DD-PBE0": -16.8, "r²SCAN": -17.3, "PBEsol": -15.9, "PBEsol on the mesh": -17.9}, "η_in_HSE06": 0.55, "notes_on_the_results": {"caution": ["Between the one k-point and the mesh, PBEsol differs by over a third in this shell's largest hyperfine coupling, so every method is rough there."]}}, {"nucleus": "²⁹Si", "count": 1, "role": "the one with the most spin in HSE06", "place_Å": "1.63 -0.22 2.58", "neighbours": "1 N at 1.74 Å and 3 Si at 2.29 to 2.63 Å", "spin_on_each_atom": {"HSE06": 0.425, "DD-PBE0": 0.377, "r²SCAN": 0.41, "PBEsol": 0.291, "PBEsol on the mesh": 0.337}, "spin_in_its_sphere_in_HSE06": {"s": 0.022, "p": 0.149, "d": 0.002}, "isotropic_a_MHz": {"HSE06": -176, "DD-PBE0": -145, "r²SCAN": -201, "PBEsol": -113, "PBEsol on the mesh": -139}, "axial_b_MHz": {"HSE06": -49.6, "DD-PBE0": -44.5, "r²SCAN": -48.4, "PBEsol": -34.6, "PBEsol on the mesh": -39.7}, "principal_values_in_HSE06_MHz": [-276, -127, -126], "axis_of_b_in_HSE06": "0.71 -0.70 -0.10"}, {"nucleus": "²⁹Si", "count": 1, "place_Å": "3.91 -2.51 1.89", "from_the_nearest_atom_with_the_most_spin_Å": 3.3, "neighbours": "4 Si at 2.37 to 2.46 Å", "spin_on_each_atom": {"HSE06": 0.06, "DD-PBE0": 0.058, "r²SCAN": 0.054, "PBEsol": 0.052, "PBEsol on the mesh": 0.062}, "spin_in_its_sphere_in_HSE06": {"s": 0.011, "p": 0.003, "d": 0.006}, "isotropic_a_MHz": {"HSE06": -105, "DD-PBE0": -98.4, "r²SCAN": -103, "PBEsol": -84.5, "PBEsol on the mesh": -97.3}, "axial_b_MHz": {"HSE06": -4.26, "DD-PBE0": -3.63, "r²SCAN": -4.43, "PBEsol": -2.57, "PBEsol on the mesh": -3.09}, "principal_values_in_HSE06_MHz": [-113, -105, -96.6]}, {"nucleus": "²⁹Si", "count": 1, "place_Å": "5.38 -3.98 0.59", "from_the_nearest_atom_with_the_most_spin_Å": 5.67, "neighbours": "4 Si at 2.36 to 2.45 Å", "spin_on_each_atom": {"HSE06": 0.063, "DD-PBE0": 0.061, "r²SCAN": 0.066, "PBEsol": 0.056, "PBEsol on the mesh": 0.061}, "spin_in_its_sphere_in_HSE06": {"s": 0.01, "p": 0.022}, "isotropic_a_MHz": {"HSE06": -87.8, "DD-PBE0": -83.8, "r²SCAN": -92.0, "PBEsol": -76.4, "PBEsol on the mesh": -92.2}, "axial_b_MHz": {"HSE06": -7.02, "DD-PBE0": -6.74, "r²SCAN": -7.13, "PBEsol": -6.02, "PBEsol on the mesh": -6.29}, "principal_values_in_HSE06_MHz": [-102, -81.3, -80.4], "axis_of_b_in_HSE06": "-0.57 0.57 0.58"}, {"nucleus": "²⁹Si", "count": 1, "place_Å": "0.24 1.25 0.39", "from_the_nearest_atom_with_the_most_spin_Å": 2.98, "neighbours": "1 N at 1.74 Å, 2 Si at 2.33 to 2.46 Å and 1 As at 2.40 Å", "spin_on_each_atom": {"HSE06": 0.016, "DD-PBE0": 0.017, "r²SCAN": 0.017, "PBEsol": 0.018, "PBEsol on the mesh": 0.016}, "spin_in_its_sphere_in_HSE06": {"s": 0.008, "p": 0.004, "d": 0.001}, "isotropic_a_MHz": {"HSE06": -78.1, "DD-PBE0": -82.0, "r²SCAN": -82.9, "PBEsol": -82.7, "PBEsol on the mesh": -75.3}, "axial_b_MHz": {"HSE06": -1.18, "DD-PBE0": -1.07, "r²SCAN": -1.09, "PBEsol": -0.88, "PBEsol on the mesh": -1.08}, "principal_values_in_HSE06_MHz": [-80.4, -77.3, -76.5], "axis_of_b_in_HSE06": "-0.32 0.76 -0.56"}, {"nucleus": "²⁹Si", "count": 1, "place_Å": "1.39 2.79 4.75", "from_the_nearest_atom_with_the_most_spin_Å": 3.72, "neighbours": "4 Si at 2.33 to 2.36 Å", "spin_on_each_atom": {"HSE06": 0.031, "DD-PBE0": 0.031, "r²SCAN": 0.031, "PBEsol": 0.029, "PBEsol on the mesh": 0.031}, "spin_in_its_sphere_in_HSE06": {"s": 0.003, "p": 0.01, "d": 0.001}, "isotropic_a_MHz": {"HSE06": -25.5, "DD-PBE0": -22.1, "r²SCAN": -25.5, "PBEsol": -17.4, "PBEsol on the mesh": -22.8}, "axial_b_MHz": {"HSE06": -3.54, "DD-PBE0": -3.48, "r²SCAN": -3.57, "PBEsol": -3.22, "PBEsol on the mesh": -3.32}, "principal_values_in_HSE06_MHz": [-32.5, -22.3, -21.5], "axis_of_b_in_HSE06": "0.66 -0.46 -0.60"}, {"nucleus": "²⁹Si", "count": 1, "place_Å": "-1.39 0.02 4.75", "from_the_nearest_atom_with_the_most_spin_Å": 3.72, "neighbours": "4 Si at 2.33 to 2.36 Å", "spin_on_each_atom": {"HSE06": 0.03, "DD-PBE0": 0.03, "r²SCAN": 0.03, "PBEsol": 0.028, "PBEsol on the mesh": 0.03}, "spin_in_its_sphere_in_HSE06": {"s": 0.003, "p": 0.009, "d": 0.001}, "isotropic_a_MHz": {"HSE06": -24.2, "DD-PBE0": -21.0, "r²SCAN": -24.3, "PBEsol": -16.5, "PBEsol on the mesh": -21.5}, "axial_b_MHz": {"HSE06": -3.37, "DD-PBE0": -3.31, "r²SCAN": -3.41, "PBEsol": -3.05, "PBEsol on the mesh": -3.14}, "principal_values_in_HSE06_MHz": [-31.0, -21.3, -20.4], "axis_of_b_in_HSE06": "-0.45 0.66 0.60"}], "agreement_between_methods": {"about": "Each is against HSE06. The overlap is 1 − Σ|s − s′|/Σ(|s| + |s′|) over all atoms, and is 1 where their spins are the same. The counts and the mean are over the shells above that have a principal value of 5 MHz or more in HSE06, and the mean is of the changes' sizes, in the principal value whose axis lies nearest to that of HSE06's largest.", "DD-PBE0": {"overlap_of_the_atoms'_spins": 0.94, "shells_with_the_same_sign_of_a": "8 of 8", "same_strongest_shell": true, "mean_change_in_the_largest_principal_value_percent": 12}, "r²SCAN": {"overlap_of_the_atoms'_spins": 0.96, "shells_with_the_same_sign_of_a": "8 of 8", "same_strongest_shell": true, "mean_change_in_the_largest_principal_value_percent": 8}, "PBEsol": {"overlap_of_the_atoms'_spins": 0.84, "shells_with_the_same_sign_of_a": "7 of 8", "same_strongest_shell": true, "mean_change_in_the_largest_principal_value_percent": 28}}, "host_crystal": {"space_group": "Fd-3m", "primitive_cell_Å": ["0.0000 2.7221 -2.7221", "-2.7221 -2.7221 0.0000", "0.0000 2.7221 2.7221"], "supercell_matrix": [[-3, -6, -3], [-3, 0, 3], [-3, 0, -3]], "nearest_image_Å": 16.3}, "run_times": ["a rough start in PBEsol or PBEsol+U, an HSE06 relaxation, and the couplings in HSE06 and then in the three other methods, and in PBEsol on a mesh, in VASP (217 atoms): 6,697 s on 32 vCPUs (AMD EPYC)."]}